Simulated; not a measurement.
{"formula": "C16H15ClN2O6", "space_group": "P-1", "property": "Bader charges", "method": {"name": "r²SCAN+rVV10, with Bader's analysis of the density", "program": "our DFT code", "known_error": "In our tests on over 100 crystals, our DFT code's and VASP's mean charges of an element differed by 0.01 e in the median, and by about 0.3 e at most, in perchlorates, where our DFT code's match a calculation with all the electrons."}, "notes": ["Sites are numbered by element in the order of the structure's list, and are given only where an element's atoms differ by 0.05 e or more.", "A Bader charge is not an oxidation state: in a salt it's usually smaller, and in an alloy it also counts how the atoms share the space.", "Our own script averages the atoms' charges, and gives any maximum of the density on a bond between two like atoms of a non-metal or metalloid to those atoms."], "caution": "The crystal's structure or ground state is in some doubt; see the notes after the results.", "structure": {"cell": {"a": 7.545, "b": 8.132, "c": 13.084, "alpha": 74.67, "beta": 79.18, "gamma": 85.72}, "sites": [["C", "2i", 0.01, 0.2034, 0.3925], ["C", "2i", 0.0376, 0.7059, 0.4415], ["C", "2i", 0.0979, 0.7174, 0.5348], ["C", "2i", 0.0956, 0.8913, 0.8626], ["C", "2i", 0.1345, 0.2267, 0.5746], ["C", "2i", 0.1442, 0.6237, 0.3583], ["C", "2i", 0.1778, 0.1374, 0.4134], ["C", "2i", 0.1915, 0.8726, 0.9561], ["C", "2i", 0.239, 0.3727, 0.9538], ["C", "2i", 0.2439, 0.1488, 0.5031], ["C", "2i", 0.2757, 0.3257, 0.8577], ["C", "2i", 0.3078, 0.3972, 0.1254], ["C", "2i", 0.3583, 0.3333, 0.0274], ["C", "2i", 0.4349, 0.2347, 0.8336], ["C", "2i", 0.4439, 0.8072, 0.0953], ["C", "2i", 0.4798, 0.7575, 0.999], ["H", "2i", 0.0327, 0.0398, 0.1251], ["H", "2i", 0.0364, 0.8071, 0.6787], ["H", "2i", 0.0675, 0.7664, 0.8536], ["H", "2i", 0.1214, 0.5721, 0.2221], ["H", "2i", 0.1182, 0.7922, 0.0306], ["H", "2i", 0.1163, 0.444, 0.9734], ["H", "2i", 0.1774, 0.9631, 0.7883], ["H", "2i", 0.1817, 0.2373, 0.6455], ["H", "2i", 0.1815, 0.3599, 0.802], ["H", "2i", 0.2141, 0.9968, 0.9683], ["H", "2i", 0.3213, 0.8779, 0.1159], ["H", "2i", 0.3759, 0.0971, 0.5169], ["H", "2i", 0.3882, 0.4329, 0.2572], ["H", "2i", 0.4666, 0.195, 0.7593], ["H", "2i", 0.4571, 0.6793, 0.8208], ["O", "2i", 0.0652, 0.647, 0.2741], ["O", "2i", 0.1581, 0.4743, 0.1406], ["O", "2i", 0.2215, 0.0227, 0.2665], ["O", "2i", 0.2856, 0.5426, 0.3688], ["O", "2i", 0.3636, 0.7917, 0.9287], ["O", "2i", 0.442, 0.0025, 0.3542], ["N", "2i", 0.2885, 0.0482, 0.339], ["N", "2i", 0.4195, 0.3743, 0.1958], ["Cl", "2i", 0.3063, 0.6394, 0.5652]], "relaxed_in": "r²SCAN+rVV10", "starting_structure": "a measured one from the Crystallography Open Database"}, "values": {"mean_charges_e": {"C": 0.28, "H": 0.17, "O": -0.98, "N": -0.47, "Cl": -0.18}, "charges_of_unlike_sites_e": {"C1": 0.06, "C2": 0.01, "C3": 0.08, "C4": -0.01, "C5": 0.02, "C6": 1.72, "C7": 0.21, "C8": 0.44, "C9": -0.04, "C10": 0.04, "C11": -0.03, "C12": 1.5, "C13": -0.02, "C14": -0.03, "C15": -0.02, "C16": 0.53, "H1": 0.04, "H2": 0.14, "H3": 0.03, "H4": 0.66, "H5": 0.05, "H6": 0.08, "H7": 0.02, "H8": 0.11, "H9": 0.08, "H10": 0.04, "H11": 0.08, "H12": 0.14, "H13": 0.5, "H14": 0.09, "H15": 0.49, "O1": -1.25, "O2": -1.26, "O3": -0.48, "O4": -1.23, "O5": -1.17, "O6": -0.49, "N1": 0.38, "N2": -1.33}, "mean_basin_volumes_Å3": {"C": 9.2, "H": 5.4, "O": 15.7, "N": 10.8, "Cl": 31.4}}, "ground_state": {"method": "r²SCAN+rVV10", "program": "our DFT code", "energy_above_hull_meV_per_atom": 310, "magnetic_order": "none"}, "notes_on_the_results": {"notes": ["The remaining notes are on the crystal's structure and ground state.", "Its volume ends 6% smaller than in the measured structure from which it began. The calculation leaves out thermal and zero-point expansion.", "In our tests on crystals of molecules, so narrow a gap in r²SCAN+rVV10 was typically 25 to 40% narrower than HSE06's, which may itself be too narrow."]}, "run_times": {"this_property": ["Our DFT code, r²SCAN+rVV10 single point with Bader charges (80 atoms, 60 k-points): 84 s on 16 vCPUs (Intel Xeon)."]}}